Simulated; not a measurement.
{"formula": "Ni8Rh", "space_group": "I4/mmm", "property": "orbital make-up of the electronic states", "method": {"name": "r²SCAN, with Löwdin's projections of the states", "program": "our DFT code", "known_error": "In our tests on 61 crystals, our DFT code and VASP agreed within 0.05 eV on a centre and 1 point on a share nine times in ten, but another choice of orbitals often changes a share by 10 to 60% of itself, and typically moves a centre by 0.1 eV, or by 0.3 for an early metal's d and 0.7 for a metal's p."}, "notes": ["Our DFT code projects the states on free atoms' orbitals, made orthogonal by Löwdin's method, and our own script averages over energy, so counts and shares are approximate.", "A shell's centre is the mean energy of the middle 80% of its filled states, over all its element's atoms, and its marks are the means around their 10% and 90% points. Its count includes its share of the bonds, so a formally empty shell has one too.", "Energies are from the Fermi level, and states are counted down to −12 eV. A shell may have gaps between its marks, so its centre is a mean and needn't be a level. Weight in a distant band can pull a mark far out, and the centre too.", "Densities of states are of both spins, and are converged to about 5%, except beside narrow peaks and in dips. Those at the Fermi level are averaged over about 0.1 eV, so beside a steep edge they take in its tail.", "The rest of the states lies in shells that aren't named, such as most elements' outer s, or in no orbital, as between the atoms. Most metals' empty p shells aren't projected on, so their neighbours' counts and shares take in part of that weight.", "The remaining notes are on the crystal's structure and ground state.", "r²SCAN can give a metal moments that are too large, or that the real one lacks, and can choose the wrong order."], "caution": "The crystal's structure or ground state is in some doubt; see the notes after the results.", "values": {"filled_shells": {"Ni 3d": {"electrons_per_atom": 8.8, "centre_eV": -2.4, "lower_mark_eV": -4.4, "upper_mark_eV": -0.8}, "Rh 4d": {"electrons_per_atom": 8.4, "centre_eV": -3.3, "lower_mark_eV": -5.4, "upper_mark_eV": -0.8}}, "states_at_the_fermi_level_per_eV_per_atom": 1.07, "mean_states_per_eV_per_atom_in_ranges_from_the_fermi_level": {"−1.5 to 0 eV": 1.65, "−0.3 to 0 eV": 0.92, "0 to 0.3 eV": 1.42, "0 to 1.5 eV": 0.72}, "shares_at_the_fermi_level_percent": {"Ni 3d": 83, "Rh 4d": 10, "the rest": 8}, "states_at_the_fermi_level_per_eV_per_atom_of_its_element": {"Ni 3d": 0.99, "Rh 4d": 0.92}}, "structure": {"cell": {"a": 7.483, "c": 3.526}, "sites": [["Ni", "8h", 0.3306, 0.3306, 0], ["Ni", "8i", 0.3358, 0, 0], ["Rh", "2a", 0, 0, 0]], "relaxed_in": "r²SCAN", "starting_structure": "a calculated one from the Alexandria database"}, "ground_state": {"method": "r²SCAN", "program": "our DFT code", "energy_above_hull_meV_per_atom": 6, "magnetic_order": "ferromagnetic"}, "notes_on_the_results": {"notes": ["Within 1.5 eV of the Fermi level the density of states, per eV and atom and averaged over about 0.1 eV, is highest (2.65) at the lower end of that range. Within 1.5 eV of the Fermi level it is lowest (0.27) at the upper end of that range.", "The remaining notes are on the crystal's structure and ground state.", "The ground state leaves out spin–orbit coupling, which is strong on Rh, and can change or remove the moments, and with them the order and any gap."]}, "run_times": {"this_property": ["Our DFT code, r²SCAN single point with density of states (9 atoms, 11×11×11 k-mesh, 21×21×21 k-mesh for the density of states, spin-polarised): 89 s on 16 vCPUs (AMD EPYC)."]}}